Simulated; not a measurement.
{"film": "amorphous In–Ga–Zn oxide (In:Ga:Zn = 4:1:1)", "defect": "one added H", "method": "Plane-wave PAW DFT in VASP 6.6.1, with the potentials In_d, Ga_d_GW, Zn, O and H, at 450 eV, in a periodic amorphous cell of about 72 metal atoms, made self-consistent at the one k-point (¼, ¼, ¼). Each run begins with a rough one in PBEsol, which in a charged cell gives a BRMIX warning, as it starts from neutral atoms. Every run is a single point at a structure that r²SCAN relaxed in our DFT code, in a cell that a learned potential had quenched. A defect's structure is a minimum from a search about one site. It needn't be the lowest there, nor its charge the stable one. The cell has one defect for about 100 O, and a uniform background cancels any charge. Its O are matched to the perfect film's by the least movement, which also names any vacant site, and a distance from the defect is from the nearest of that site and its H. r²SCAN and LAK are meta-GGAs, and HSE06 is a screened hybrid. A shift is a core electron's binding energy, as XPS sees it, less its element's mean in the perfect cell. An initial-state shift has no hole, and is that of the depth of r²SCAN's 1s level, for the metals too. A shift with the hole comes from the cost in total energy of taking an electron from one atom's O 1s, In 3d, Ga 2p or Zn 2p shell and out of the cell, while the valence electrons relax, without spin, and the atoms and the other core electrons are held. That cost less the 1s level's depth is set against its mean over eight O, or two atoms of that metal, drawn at random from the perfect cell, and the difference is added to the initial-state shift. A defect's cell is aligned with the perfect one on the levels of the half of the atoms that lie furthest from the defect. The atoms described are any hydroxyl's O, the nearest metal to any H on metal and, where electrons are trapped, the nearby metal or pair of metals whose spheres gain most s electrons in r²SCAN. Beside an H, those must also match the metals that hold the electrons in our DFT code. If that leaves no O or no metal, the most changed one is added, which is that within 4 Å whose 1s level the defect moves most, up or down. In, Ga and Zn count as bonded to O within 2.65, 2.35 and 2.5 Å, and to H within 2.45, 2.2 and 2.25, and H to O within 1.3.", "film's_making": "The film is modelled by 7 cubic, periodic and stoichiometric cells of 174 atoms, with no surface and no hydrogen of their own. A learned potential cooled each from a melt, at 10 K/ps from 1,900 to 700 K, at no pressure. 1 more of this film's cells was dropped for beginning to crystallise. r²SCAN relaxed the cells to zero pressure, though a cube keeps a shear stress of about 1 GPa, and aged them: it put a vacancy (neutral, and +2) or a proton at each O, or a hydride beside each metal atom, relaxed, undid that and relaxed again, and kept any form that was over 0.04 eV lower with no O–O or metal–metal bond. A wider search can still find lower ones. A sputtered or ALD film isn't made so, and its structure may differ.", "known_errors": "An initial-state shift can have the wrong sign beside a defect: in our first 450 or so defects, r²SCAN's hole added 0.4 to 1.0 eV at a hydroxyl, and took 0.3 to 1.0 eV from a metal with trapped electrons, 0.2 ± 0.1 from a hydride's metal and 0.1 ± 0.2 from an O beside a vacancy. Beside a charged defect that was alone, with no free carriers, the shifts would be roughly 0.2 eV higher for each positive charge and lower for each negative one, which can be 100% of them, and that isn't added. The few drawn atoms leave the zero of the shifts with a hole unsure by about 0.04 eV, or 8% of a shift of 0.5 eV. In five defects' cells, a cutoff of 600 eV or four k-points moved r²SCAN's shifts by at most 0.01 eV, or 2% of their mean size. Between gases, such shifts were within about 5% of those of PySCF with all electrons, though each metal had only two or three gases. No larger cell was tried, and no second code has repeated a film.", "lab_check": "Against hydroxyls' measured O 1s shifts in eight crystalline hydroxides and oxyhydroxides, r²SCAN's were 14% (0.16 eV) off on average, mostly too small, which passes our bar of 25%. LAK's and HSE06's were 12% off. In amorphous InGaZnO₄, ZnGa₂O₄ and ZnAl₂O₄, seven separations of O 1s from a metal's line, less the same in that metal's own oxide, were 92% (0.23 eV) off in r²SCAN, which misses that bar, though the sources themselves scatter by 0.1 to 0.3 eV. The shifts of metal–metal bonds in GaSe and InSe had the right sign and were 33% too small, but are too few for a test. No shift at a vacancy or a hydride was checked.", "series": "XPS shifts: added H atoms in amorphous In–Ga–Zn oxide (In:Ga:Zn = 4:1:1)", "cell": {"name": "cell 5, site 165", "atoms_with_no_defect": "In48 Ga12 Zn12 O102", "side_Å": 13.17, "film's_density_g/cm³": 6.37}, "charge": "+1", "hydrogen_is": "a hydroxyl", "atoms_within_4_Å_of_the_defect_or_described_below,_by_their_numbers_in_this_cell,_xyz_in_Å": "H 174: 0.00 0.00 0.00; O 76: -0.80 0.41 0.36; O 170: 2.10 -0.78 1.06; O 127: 1.62 1.89 0.09; In 31: 0.53 1.75 1.80; In 36: -1.60 -0.88 1.95; In 17: -1.76 1.63 -1.20; O 91: -0.24 -2.44 1.59; In 25: 2.98 0.40 -0.42; In 32: 1.43 -2.72 0.35; O 165: -0.11 1.88 -2.55; O 98: -0.26 0.39 3.21; O 88: 2.49 -0.02 -2.44; O 138: -1.05 3.38 -0.22; O 90: -3.21 -1.64 0.79; O 116: -3.13 0.26 -1.97; In 30: 0.95 3.57 -0.96; O 125: -3.44 1.89 0.43; In 43: 0.93 0.49 -3.83", "atoms": [{"line": "O 1s of atom 76", "is": "a hydroxyl's O", "neighbours_(and_how_many_O_each_metal_has)": "In at 2.20 Å (6 O), In at 2.21 Å (6 O), In at 2.38 Å (5 O); H at 0.967 Å", "from_the_defect_Å": 0.97, "in_the_perfect_film": "In at 2.08 Å (6 O), In at 2.08 Å (6 O), In at 2.13 Å (5 O)", "moved_from_there_Å": 0.14, "initial-state_shift_in_r²SCAN_eV": 1.5, "of_which_the_change_from_the_perfect_film_eV": 2.02, "shift_with_the_hole_eV": {"r²SCAN": 2.33, "LAK": 2.48, "HSE06": 2.34}}, {"line": "In 3d of atom 31", "is": "the most changed metal within 4 Å", "neighbours": "O at 2.04, 2.09, 2.11, 2.21 and 2.38 Å; nearest metal Zn at 3.13 Å", "from_the_defect_Å": 2.57, "in_the_perfect_film": "O at 2.06, 2.13, 2.13, 2.14 and 2.31 Å; nearest metal Zn at 3.12 Å", "moved_from_there_Å": 0.16, "initial-state_shift_in_r²SCAN_eV": 0.35, "of_which_the_change_from_the_perfect_film_eV": 0.56, "shift_with_the_hole_eV": {"r²SCAN": 0.35, "LAK": 0.36, "HSE06": 0.37}}], "other_atoms_within_4_Å": {"columns": "the atom (and its neighbours), its distance from the defect in Å, its initial-state shift in r²SCAN, and the change in that from the perfect film, in eV", "rows": ["O 170 (In2Ga) 2.47 0.06 0.09", "O 127 (In3) 2.49 -0.18 0.37", "In 36 (6 O) 2.68 -0.14 0.41", "In 17 (6 O) 2.68 0.16 0.30", "O 91 (In2Ga) 2.93 0.16 0.13", "In 25 (5 O) 3.03 -0.05 0.11", "In 32 (5 O) 3.09 0.28 0.03", "O 165 (In4) 3.17 0.43 0.12", "O 98 (In2Zn2) 3.24 0.36 0.40", "O 88 (In3) 3.49 0.10 0.01", "O 138 (In3Zn) 3.54 0.00 0.21", "O 90 (In2Zn) 3.68 -0.53 0.07", "O 116 (In4) 3.70 0.14 0.08", "In 30 (6 O) 3.81 -0.16 0.15", "O 125 (In2GaZn) 3.95 0.14 0.18", "In 43 (6 O) 3.97 0.07 -0.01"]}, "initial-state_shifts_in_r²SCAN_of_the_cell's_101_O_other_than_a_hydroxyl's": {"mean_change_from_the_perfect_film_of_the_10_within_4_Å_eV": 0.16, "greatest_eV": {"here": 0.86, "at_the_same_sites_in_the_perfect_film": 0.86}, "number_over_+0.8_eV": {"here": 1, "at_the_same_sites_in_the_perfect_film": 1}}, "rough_addition_to_the_shifts_beside_the_defect_if_it_were_alone,_with_no_background_or_free_carriers,_as_a_point_charge_in_the_film's_calculated_static_permittivity_eV": 0.18, "mean_seconds_for_one_hole_on_16_vCPUs,_with_the_last_two_starting_from_r²SCAN's_orbitals": {"the start in PBEsol": 204, "r²SCAN": 348, "LAK": 416, "HSE06": 2122}, "run_times": ["r²SCAN ground state, with core levels and field gradients, in VASP, 2 runs (174 to 175 atoms): 583 to 634 s each on 16 vCPUs (AMD EPYC, Intel Xeon).", "single points with a core hole in r²SCAN, then LAK, then HSE06, in VASP, 2 runs (175 atoms): 2,888 to 3,297 s each on 16 vCPUs (AMD EPYC, Intel Xeon).", "LAK ground state, with core levels and field gradients, in VASP (175 atoms): 663 s on 16 vCPUs (Intel Xeon).", "HSE06 ground state, with core levels and field gradients, in VASP (175 atoms): 3,255 s on 16 vCPUs (Intel Xeon)."]}